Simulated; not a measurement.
{"formula": "Ca12Al14O33", "space_group": "I-4", "property": "relaxed structure and ground state", "method": {"name": "PBE+D3", "program": "dft", "in_general": "The crystal is relaxed with density functional theory in a plane-wave PAW code, using PBE+D3, with spin. That is PBE, a GGA functional, with the D3(BJ) correction for dispersion forces. DFT starts from a learned potential's guess (PET-MAD or PET-OMat) where that lies near the starting structure, and from the starting structure too where the guess goes far. A few collinear magnetic orders are tried wherever a moment survives, and the relaxation keeps the starting symmetry unless such an order lowers it. All this is at 0 K, for perfectly ordered crystals, without zero-point energy, spin–orbit coupling or a Hubbard U.", "caveats": ["The real crystal has an extra oxide ion in a sixth of its cages, at random. This is an ordered model of it."]}, "values": {"volume_Å3_per_atom": 14.63, "density_g_per_cm3": 2.67, "formation_energy_eV_per_atom": -3.07, "band_gap_eV": 2.04, "least_direct_gap_eV": 2.04, "magnetic_order": "none"}, "structure": {"cell": {"a": 12.027, "c": 11.93}, "sites": [["Ca", "4e", 0, 0, 0.3223], ["Ca", "4f", 0, 0.5, 0.5151], ["Ca", "8g", 0.1106, 0.2471, 0.1226], ["Ca", "8g", 0.1359, 0.754, 0.6234], ["Al", "2a", 0, 0, 0], ["Al", "2c", 0, 0.5, 0.25], ["Al", "8g", 0.0165, 0.7691, 0.8568], ["Al", "8g", 0.0181, 0.7305, 0.3925], ["Al", "8g", 0.1259, 0.2503, 0.6259], ["O", "2b", 0, 0, 0.5], ["O", "8g", 0.0356, 0.1903, 0.7235], ["O", "8g", 0.0372, 0.309, 0.5253], ["O", "8g", 0.0591, 0.597, 0.3411], ["O", "8g", 0.061, 0.8928, 0.9216], ["O", "8g", 0.0677, 0.3185, 0.9366], ["O", "8g", 0.0695, 0.1938, 0.3065], ["O", "8g", 0.1471, 0.7108, 0.8145], ["O", "8g", 0.1539, 0.7793, 0.4284]], "relaxed_in": "PBE+D3", "starting_structure": "a calculated one from the Alexandria database", "before_relaxation": {"space_group": "I-4", "cell": {"a": 12.117, "c": 12.015}, "sites": [["Ca", "4e", 0, 0, 0.3227], ["Ca", "4f", 0, 0.5, 0.5141], ["Ca", "8g", 0.1116, 0.2468, 0.1232], ["Ca", "8g", 0.1354, 0.7535, 0.6234], ["Al", "2a", 0, 0, 0], ["Al", "2c", 0, 0.5, 0.25], ["Al", "8g", 0.0167, 0.7694, 0.857], ["Al", "8g", 0.0179, 0.7304, 0.3927], ["Al", "8g", 0.1258, 0.2504, 0.6257], ["O", "2b", 0, 0, 0.5], ["O", "8g", 0.0352, 0.1921, 0.7234], ["O", "8g", 0.037, 0.3082, 0.5253], ["O", "8g", 0.0578, 0.5972, 0.3412], ["O", "8g", 0.0599, 0.8933, 0.9209], ["O", "8g", 0.0672, 0.3179, 0.9366], ["O", "8g", 0.0697, 0.1941, 0.3074], ["O", "8g", 0.1475, 0.7116, 0.8161], ["O", "8g", 0.1533, 0.7797, 0.4272]]}}, "notes_on_the_results": {"notes": ["Relaxed Ca₁₂Al₁₄O₃₃: space group I-4, 59 atoms in the primitive cell, 14.63 Å³ per atom, 2.67 g/cm³", "Neighbours: Ca1 has 5 O (1 at 2.12, 2 at 2.39 and 2 at 2.48 Å) [distorted CaO₅ square pyramid; 2 more O at 3.27 Å]. Ca2, Ca3 and Ca4 have 6 O at 2.30 to 2.57 Å [distorted CaO₆ trigonal prism]. Al1, Al2, Al3 and Al5 have 4 O at 1.74 to 1.79 Å [AlO₄ tetrahedron, angles 99 to 117°]. Al4 has 4 O (1 at 1.73, 1 at 1.78 and 2 at 1.79 Å) [AlO₄ tetrahedron, angles 97 to 122°]. O1 has 2 Ca at 2.12 Å (180° apart). O2, O3, O4, O8 and O9 have 2 Al at 1.75 to 1.79 Å (135 to 137° apart) and 2 Ca at 2.34 to 2.57 Å. O5 has 2 Al at 1.75 and 1.76 Å (137° apart) and 1 Ca at 2.30 Å. O6 and O7 have 1 Al at 1.73 to 1.74 Å and 3 Ca at 2.34 to 2.48 Å. The shortest Ca–Al distance is 3.11 Å, Al–Al 3.25 Å and Ca–Ca 3.44 Å.", "Formation energy: −3.070 eV per atom, from fcc Ca (space group Fm-3m), fcc Al (space group Fm-3m) and O₂ molecules.", "Magnetism: no moments survive from a start with parallel spins.", "Band gap (PBE+D3): 2.04 eV, direct, at Γ."]}, "run_times": {"this_calculation": ["The learned potential PET-MAD, first guess at the structure, which DFT may not use (59 atoms): 22 s on 4 vCPUs (AMD EPYC).", "PBE+D3 single point, 2 runs (59 atoms): 15 s (16 k-points, spin-polarised) and 72 s (45 k-points) on 16 vCPUs (Intel Xeon).", "PBE+D3 relaxation (59 atoms, 16 k-points, 5 steps): 12 s on 16 vCPUs (AMD EPYC).", "PBE+D3 single point with band energies, 2 runs (59 atoms, 16 k-points): 14 s (bands at 3 k-points) and 21 s (bands at 14 k-points) on 16 vCPUs (AMD EPYC).", "s-dftd3, D3 dispersion energies at several volumes (59 atoms): 1 s on 4 vCPUs (AMD EPYC).", "Together these used 37 vCPU-minutes."]}}